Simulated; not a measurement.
{"formula": "Pd8InP2", "space_group": "C2/m", "property": "relaxed structure and formation energy", "method": {"name": "r²SCAN", "program": "dft", "known_error": "On alloys and other crystals with few anions or none in our tests, it missed measured formation enthalpies by 0.05 eV per atom and volumes by 1.5% on average. Its competing phases and elements may have used any of our builds. Put on one zero, their energies agreed within 0.13 meV per atom in nine of ten, but about one magnetic run in fifty ended in another state."}, "notes": ["A learned potential took the relaxation's first steps, and DFT finished it. No distortion of lower symmetry was looked for, except any that an order of spins or orbitals brings, so the crystal may be unstable against one.", "The hull is built from a list of measured and predicted phases of these elements, in the same method. Most of those were relaxed by a learned potential and then loosely by DFT, which in a few left the potential's cell as it was.", "In our tests the cohesive energies of 22 transition metals missed by 0.4 eV per atom on average, and a compound carries its elements' errors in proportion.", "The states at the Fermi level are averaged over about 0.1 eV.", "A label such as Pd1 counts that element's sites, in the structure's order.", "Our list of phases has no other structure of this formula, so none was compared."], "structure": {"cell": {"a": 7.373, "b": 10.762, "c": 4.384, "beta": 104.31}, "sites": [["Pd", "4g", 0, 0.2509, 0], ["Pd", "4i", 0.3836, 0, 0.1926], ["Pd", "8j", 0.1945, 0.1314, 0.5888], ["In", "2a", 0, 0, 0], ["P", "4h", 0, 0.3228, 0.5]], "relaxed_in": "r²SCAN", "before_relaxation": {"source": "a calculated one from the Alexandria database", "space_group": "C2/m", "cell": {"a": 7.417, "b": 10.86, "c": 4.422, "beta": 104.36}, "sites": [["Pd", "4g", 0, 0.2509, 0], ["Pd", "4i", 0.3842, 0, 0.1932], ["Pd", "8j", 0.1951, 0.1313, 0.5895], ["In", "2a", 0, 0, 0], ["P", "4h", 0, 0.3223, 0.5]]}}, "values": {"formation_energy_eV_per_atom": -0.527, "energy_above_hull_meV_per_atom": 42, "cohesive_energy_eV_per_atom": 4.34, "band_gap_eV": 0.0, "states_at_fermi_level_per_eV_per_atom": 0.33, "unenhanced_sommerfeld_coefficient_mJ_per_K2_per_mol_of_atoms": 0.79, "density_g_per_cm3": 10.13, "volume_Å3_per_atom": 15.32, "magnetic_order": "none", "dimensions_of_bonding": 3, "is_polar": false, "nearest_neighbours_Å": {"Pd–P": 2.32, "Pd–In": 2.7}, "neighbours": {"Pd1": "2 P at 2.32 Å (141° apart), 1 In at 2.70 Å and 8 Pd at 2.81 to 3.00 Å", "Pd2": "2 P at 2.37 Å (107° apart), 8 Pd at 2.69 to 3.02 Å and 1 In at 2.74 Å", "Pd3": "2 P at 2.43 and 2.48 Å (109° apart), 8 Pd at 2.78 to 3.02 Å and 2 In at 2.93 and 2.98 Å", "In": "12 Pd at 2.70 to 2.98 Å [cuboctahedron]", "P": "8 Pd at 2.32 to 2.48 Å [PPd₈ square antiprism]"}, "lowest_mixture_of_other_formulas": [{"formula": "Pd5InP", "space_group": "P4/mmm", "share_of_atoms": 0.636, "formation_energy_eV_per_atom": -0.603, "structure_is_from": "the Materials Project"}, {"formula": "Pd3P", "space_group": "Pnma", "share_of_atoms": 0.364, "formation_energy_eV_per_atom": -0.509, "structure_is_from": "the Materials Project"}], "energy_above_that_mixture_meV_per_atom": 42}, "notes_on_the_results": {"notes": ["The formation energy is relative to fcc Pd (ferromagnetic in r²SCAN, unlike the real metal; the moments lower that metal by about 10 meV per Pd atom), tetragonal In and black P (measured enthalpies usually start from red P or else from white P, which lies higher).", "No lower state came from starting with parallel spins."]}, "run_times": {"relaxation_and_ground_state": ["The learned potential PET-MAD, first guess at the structure, which DFT may not use (11 atoms): 24 s on 4 vCPUs (Intel Xeon).", "r²SCAN single point, 2 runs (11 atoms): 17 s (200 k-points, light settings) and 22 s (75 k-points, spin-polarised) on 4 vCPUs (Intel Xeon).", "r²SCAN single point, 3 runs (11 atoms): from 9 s (200 k-points, spin-polarised, light settings) to 11 s (588 k-points) on 16 vCPUs (AMD EPYC), summing to 29 s.", "r²SCAN relaxation, 2 runs (11 atoms): 12 s (224 k-points, 5 steps) and 21 s (588 k-points, 4 steps) on 16 vCPUs.", "r²SCAN single point with band energies (11 atoms, 288 k-points, bands at 393 k-points): 19 s on 16 vCPUs (AMD EPYC).", "Together these used 26 vCPU-minutes."]}}